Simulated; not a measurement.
{"formula": "La3Ga2Sn2", "space_group": "Immm", "property": "altermagnetism and spin splitting", "method": {"name": "r²SCAN", "program": "dft", "known_error": "Its classing of a given order agreed with a second analysis for all 137 antiferromagnets in our tests, so it is as sure as the calculated order and structure."}, "notes": ["In the calculated order, spins are parallel out to 6.40 Å, and opposed in all of the La2–La2 pairs at 7.22 Å and in none at 7.46 Å. An element's sites are numbered as they come in the structure. The real crystal's pattern can be another.", "The values leave out spin–orbit coupling.", "The remaining notes are on the crystal's structure and ground state.", "r²SCAN can give a metal moments that are too large, or that the real one lacks, and can choose the wrong order."], "caution": "The crystal's structure or ground state is in some doubt; see the notes after the results.", "structure": {"cell": {"a": 4.397, "b": 4.645, "c": 19.628}, "sites": [["La", "2a", 0, 0, 0], ["La", "4j", 0.5, 0, 0.184], ["Ga", "4i", 0, 0, 0.4381], ["Sn", "4j", 0.5, 0, 0.3585]], "relaxed_in": "r²SCAN", "starting_structure": "a calculated one from the Alexandria database"}, "values": {"is_altermagnet": false, "largest_spin_moment_within_a_sphere_μB": 0.18}, "ground_state": {"method": "r²SCAN", "program": "dft", "energy_above_hull_meV_per_atom": 25, "magnetic_order": "antiferromagnetic", "kind_of_order_is_decided_in_this_method": false}, "notes_on_the_results": {"notes": ["It isn't an altermagnet, since a translation takes one spin's atoms to the other's, which makes the two spins' bands the same at every k-point. None of the orders that were searched is one.", "The remaining notes are on the crystal's structure and ground state.", "The magnetic order is undecided, since the lowest states are too close to rank with confidence."]}}